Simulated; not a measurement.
{"formula": "SrU2S6", "space_group": "P-31m", "property": "orbital make-up of the electronic states", "method": {"name": "r²SCAN+rVV10, with Löwdin's projections of the states", "program": "our DFT code", "known_error": "In our tests on 61 crystals, our DFT code and VASP agreed within 0.05 eV on a centre and 1 point on a share nine times in ten, but another choice of orbitals often changes a share by 10 to 60% of itself, and typically moves a centre by 0.1 eV, or by 0.3 for an early metal's d and 0.7 for a metal's p."}, "notes": ["Our DFT code projects the states on free atoms' orbitals, made orthogonal by Löwdin's method, and our own script averages over energy, so counts and shares are approximate.", "A shell's centre is the mean energy of the middle 80% of its filled states, over all its element's atoms, and its marks are the means around their 10% and 90% points. Its count includes its share of the bonds, so a formally empty shell has one too.", "Energies are from the valence-band top, and states are counted down to −12 eV, or −17 for U 6d and S 3p. A shell may have gaps between its marks, so its centre is a mean and needn't be a level. Weight in a distant band can pull a mark far out, and the centre too.", "In reality the 5f states of U are much changed by spin–orbit coupling and by correlation, which are left out, so their figures are only a rough guide.", "The shares of the highest filled and the lowest empty state are means over any states that are degenerate with them. Those within 0.3 eV can differ, since a flatter band nearby can outweigh that state.", "The rest of the states lies in shells that aren't named, such as most elements' outer s, or in no orbital, as between the atoms. Most metals' empty p shells aren't projected on, so their neighbours' counts and shares take in part of that weight.", "The empty d shell of Sr is projected on for the shares, and not for the counts.", "The d shells of Sr and U are wide enough to take in part of the neighbours' states, so their weight in the filled states can be too high.", "The remaining notes are on the crystal's structure and ground state.", "A partly filled 5f shell has several states in r²SCAN, and a calculation can end in one that is up to 0.1 eV per atom above the lowest, with another gap and another ranking of the magnetic orders.", "The ground state's moments on uranium are the spins alone, without the orbital moments that spin–orbit coupling brings. The real moments on uranium, and their order, may be quite different, or they may vanish.", "r²SCAN puts the filled 5f levels of uranium too high and the empty ones too low, so the real gap may be much wider than r²SCAN's.", "With spin–orbit coupling a gap in r²SCAN+rVV10 is usually too narrow, so it needn't be nearer the real one than the gap without.", "r²SCAN+rVV10 can choose the wrong magnetic order, or give one to a crystal that really has none."], "values": {"filled_shells": {"U 6d": {"electrons_per_atom": 2.6, "centre_eV": null, "lower_mark_eV": null, "upper_mark_eV": -1.6}, "U 5f": {"electrons_per_atom": 2.8, "centre_eV": -0.9, "lower_mark_eV": -2.2, "upper_mark_eV": 0.0}, "S 3p": {"electrons_per_atom": 4.5, "centre_eV": -1.95, "lower_mark_eV": -3.2, "upper_mark_eV": -0.9}}, "shares_within_0.3_eV_of_the_valence_band_top_percent": {"U 5f": 96, "S 3p": 4}, "shares_within_0.3_eV_of_the_conduction_band_bottom_percent": {"U 5f": 82, "S 3p": 10, "U 6d": 4, "Sr 4d": 1, "the rest": 3}, "shares_of_the_highest_filled_state_percent": {"U 5f": 88, "S 3p": 11, "the rest": 1}, "shares_of_the_lowest_empty_state_percent": {"U 5f": 84, "S 3p": 7, "U 6d": 4, "Sr 4d": 2, "the rest": 2}}, "structure": {"cell": {"a": 6.888, "c": 6.111}, "sites": [["Sr", "1a", 0, 0, 0], ["U", "2d", "1/3", "2/3", 0.5], ["S", "6k", 0.3695, 0, 0.2645]], "relaxed_in": "r²SCAN+rVV10", "starting_structure": "a calculated one from the Alexandria database"}, "ground_state": {"method": "r²SCAN+rVV10", "program": "our DFT code", "energy_above_hull_meV_per_atom": 72, "magnetic_order": "antiferromagnetic"}, "notes_on_the_results": {"notes": ["Part of U 6d lies far down, among the s bands, which pull its lower mark down to −11.8 eV, and can pull its centre too, which comes out at −4.26 eV, so neither is given as a value."]}, "run_times": {"this_property": ["Our DFT code, r²SCAN+rVV10 single point with density of states, 2 runs (18 atoms, 75 k-points, 500-point k-mesh for the density of states, spin-polarised): 88 s to 1.8 min each on 16 vCPUs (Intel Xeon).", "Of these, the runs added for the analysis of the shells (methods run: r²SCAN+rVV10) used 23 vCPU-minutes.", "Of these, the runs added for the analysis of the band edges (methods run: r²SCAN+rVV10) used 29 vCPU-minutes.", "A calculation may also rest on runs that weren't added for it."]}}